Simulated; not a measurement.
{"formula": "LiCeBr5", "space_group": "C2/c", "property": "effective masses", "method": {"name": "r²SCAN+rVV10 without spin–orbit coupling or phonons, as the bare bands' conductivity masses, averaged over each edge's carriers at 300 K", "program": "The DFT code and BoltzTraP2 26.3.1"}, "notes": ["A carrier's mass is the harmonic mean over directions.", "The distance to the next band is the least at one k-point, among the states within 0.1 eV of the edge.", "Values are capped at 50 mₑ. A heavier mass is only rough, and the interpolation's noise can make it far too light.", "Coordinates of k are in the reciprocal axes of the conventional cell.", "The remaining notes are on the crystal's structure and ground state.", "r²SCAN leaves the 4f electron of trivalent Ce at the Fermi level, which can make an insulator a metal. A partly filled 4f shell has several states in r²SCAN, and a calculation can end in one that is up to 0.1 eV per atom above the lowest.", "The gap of a halide in r²SCAN+rVV10 is typically 25 to 35% too narrow, by our tests."], "caution": "Some of these results are doubtful; see the notes after them.", "structure": {"cell": {"a": 10.678, "b": 9.278, "c": 10.725, "beta": 116.97}, "sites": [["Li", "4e", 0, 0.1361, 0.25], ["Ce", "4c", 0.25, 0.25, 0], ["Br", "4e", 0, 0.6846, 0.25], ["Br", "8f", 0.1122, 0.3193, 0.1541], ["Br", "8f", 0.1754, 0.0358, 0.4836]], "relaxed_in": "r²SCAN+rVV10", "starting_structure": "a calculated one from the Alexandria database"}, "values": {"electron_mass_mₑ": "over 50", "electron_masses_by_direction_mₑ": {"along [101]": "over 50", "along [10−1]": "over 50", "along b": "over 50"}, "electron_density_of_states_mass_mₑ": 50, "effective_density_of_conduction_states_at_300_K_per_cm3": 8.8e+21, "conduction_bottom_at": "zone-boundary point k = (0.5, 0.5, −0.5)", "distance_to_the_next_conduction_band_eV": 0.0, "hole_mass_mₑ": 4.3, "hole_masses_by_direction_mₑ": {"at 6° from [101]": 2.5, "at 6° from [10−1]": 5.2, "along b": 8.4}, "hole_density_of_states_mass_mₑ": 7.0, "effective_density_of_valence_states_at_300_K_per_cm3": 4.7e+20, "valence_top_at": "zone-boundary point k = (0.5, 0.5, −0.5)", "distance_to_the_next_valence_band_eV": 0.01}, "ground_state": {"method": "r²SCAN+rVV10", "program": "dft", "energy_above_hull_meV_per_atom": 71, "magnetic_order": "none"}, "notes_on_the_results": {"notes": ["Electrons, whose edge lies at the zone-boundary point k = (0.5, 0.5, −0.5): 61 mₑ along [101], 3100 along [10−1] and 4600 along b, with a harmonic mean of 180. Their density-of-states mass, with all bands and valleys, is 49.7 mₑ. Two bands meet at the edge, to within 5 meV.", "The gap of these bands, 1.26 eV, is well under HSE06's with spin–orbit coupling, 2.12, so their edges may be other states than the real ones, or have other shapes.", "The conduction band may be cerium's 4f, which r²SCAN misplaces.", "The remaining notes are on the crystal's structure and ground state.", "Its Ce comes out tetravalent, with no moment, which is doubtful in a compound without N, O, F or Cl: in our tests Ce was trivalent in all 30 such compounds that had a gap and a measured structure, though most of their formulas ask for that. So the real crystal, if it exists, may have moments on Ce, and then a narrower gap or none, whatever the method's usual error."], "on_the_method": {"known_error": "We have no test on bands as narrow as its electrons' and holes', whose masses depend strongly on the functional, and whose real carriers often hop as small polarons."}}, "run_times": {"this_property": ["r²SCAN+rVV10 single point with band energies, 5 runs (14 atoms, 30 k-points): from 13 s (bands at 42 k-points) to 36 s (bands at 320 k-points) on 16 vCPUs, summing to 1.8 min.", "r²SCAN+rVV10 single point with band energies (14 atoms, 30 k-points, bands at 1 k-point): 17 s on 4 vCPUs (Intel Xeon).", "BoltzTraP2, band interpolation and Boltzmann transport (14 atoms, 22 bands, 540 irreducible k-points): 8 s on 4 vCPUs (Intel Xeon).", "Together these used 30 vCPU-minutes."]}}